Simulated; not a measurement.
{"formula": "HfP2S6", "space_group": "Fdd2", "property": "point defect", "of": {"defect": "P vacancy"}, "method": {"name": "r²SCAN+rVV10 supercell at one k-point, searched from several starting structures in PBEsol, corrected for its size, and set against HSE06's band edges", "program": "VASP 6.6.1, with our DFT code for the band edges and the permittivity, and pydefect 0.10.1 for the correction", "known_error": "This sort of defect wasn't checked systematically, but donors' levels deeper than 0.1 eV were 0.4 eV from measured ones on average, and anion vacancies' 0.6 eV; formation energies were 0.5 eV off for Schottky and Frenkel pairs, nearly all in halides, and a like calculation of neutral oxygen vacancies was 0.8 eV off."}, "notes": ["Charges from +3 to −1 were calculated, in a supercell of 54 atoms whose images lie 11.4 Å apart. There, at one mean-value k-point, away from Γ, VASP relaxed 16 defect structures with PBEsol, and then, with r²SCAN+rVV10, the best at each charge that the defect held. A relaxation stops, often at its first step in the second functional, once it is predicted to gain under 4 meV more in the first or 8 meV in the second, and that gain is counted. One that runs out of steps may have up to 50 meV left. The size correction (after Kumagai and Oba) uses a static permittivity of 5.4 to 10.0 by axis.", "The remaining notes are on the crystal's structure and ground state.", "The gap in r²SCAN+rVV10 is typically 20 to 30% too narrow, by our tests."], "caution": "Some of these results are doubtful; see the notes after them.", "values": {"host_band_gap_eV": 3.25, "stable_charges": [1, 0, -1], "transition_levels": [{"charges": "+1/0", "above_valence_band_eV": 1.38, "below_conduction_band_eV": 1.87}, {"charges": "0/-1", "above_valence_band_eV": 1.71, "below_conduction_band_eV": 1.53}], "formation_energy_with_fermi_level_at_valence_band_top_eV": {"+3": 1.76, "+2": 1.69, "+1": 0.8, "0": 2.18, "-1": 3.89}, "formation_energy_with_fermi_level_in_mid_gap_eV": 2.18, "growth_for_these_energies": {"favours_the_defect": "most", "chemical_potentials_from_elements_at_0_K_eV": {"P": -0.44}, "in_equilibrium_with": ["solid HfS₂ from the Materials Project", "solid HfP₂S₇ (structure by analogy)"]}, "opposite_growth": {"chemical_potentials_from_elements_at_0_K_eV": {"P": 0.0}, "in_equilibrium_with": ["elemental P"], "adds_to_formation_energy_eV": 0.45}, "unpaired_electrons": {"+1": 0, "0": 1, "-1": 0}, "capture_of_a_carrier": {"charge_before": -1, "captures": "hole", "zero_phonon_line_eV": 1.71, "relaxation_energy_eV": 0.48, "mean_phonon_energy_meV": 41, "huang_rhys_factor": null, "classical_barrier_to_nonradiative_capture_eV": 0.8, "emission_peak_if_radiative_eV": 1.24, "emission_width_at_300_K_eV": 0.41}}, "structure": {"cell": {"a": 7.678, "b": 11.352, "c": 21.563}, "sites": [["Hf", "8a", 0, 0, 0], ["P", "16b", 0.1121, 0.0615, 0.1615], ["S", "16b", 0.0137, 0.2226, 0.9858], ["S", "16b", 0.0091, 0.2254, 0.1694], ["S", "16b", 0.012, 0.2726, 0.331]], "relaxed_in": "r²SCAN+rVV10", "starting_structure": "a calculated one from the Materials Project"}, "ground_state": {"method": "r²SCAN+rVV10", "program": "our DFT code", "energy_above_hull_meV_per_atom": 0, "magnetic_order": "none"}, "notes_on_the_results": {"notes": ["Aligned by the mean electrostatic potential, HSE06's valence-band top lies 0.36 eV below r²SCAN+rVV10's, and its conduction-band bottom 0.28 eV above r²SCAN+rVV10's, whose gap is 2.60 eV with the supercell's settings. These values leave out spin–orbit coupling, which hardly changes the ground state's gap. Unless it is said below, a deep level stays put while those edges move, so its depth changes by that edge's shift.", "At a charge of +1, one S atom nearby moves 1.8 Å, into the empty site, and then has 2 S at 2.03 Å and 1 P at 2.30 Å. At a charge of 0, with one unpaired electron and 83% of the atoms' spin on two S, one S atom nearby moves 1.4 Å, and then has 1 S at 1.99 Å, while 4 other S atoms move 0.8 to 1.3 Å. At a charge of −1, one S atom nearby moves 1.2 Å towards the site, and then has 1 P at 2.04 Å and 1 Hf at 2.45 Å, while 3 other S atoms move 0.7 to 0.9 Å.", "At a charge of −1 the defect can capture a hole from the valence-band top, which frees 1.71 eV. The atoms then move, by 7.8 amu^½ Å in mass-weighted distance, and give 0.48 eV to phonons, so the emission peaks at 1.24 eV. Of that relaxation, 0.14 eV is the correction for the cell's size, mostly for the ions' polarisation beyond it. The motion and its forces are only those within the cell. By the forces that set off that motion, the phonons' mean energy is 41 meV, and so the Huang–Rhys factor is 12. That makes the band 0.33 eV wide at half its height in the cold, and 0.41 eV at 300 K. The two states' parabolas cross 0.80 eV up, which is the classical barrier to capture without light. Any error in HSE06's gap passes into these energies. Stiff modes rule the phonons' mean energy, and far softer ones the atoms' motion, so that Huang–Rhys factor can't be trusted. In our tests in GaN, this method's emission peaks were 0.15 to 0.9 eV too low.", "At a charge of +2, where it isn't stable, the last carriers may be the band's own, which only so small a cell holds near the defect. At a charge of +1 it has in effect become S on P's site beside a vacancy of S. No barrier to that change was calculated, so a plain vacancy may persist, with other levels. Only the nearest neighbours are listed, so longer bonds may be left out. HSE06 often makes so wide a gap too narrow, by a few tenths of an eV or, in the widest, by over 2 eV, so levels may lie further from one edge or both than is given, and one just inside the true gap may be missed. The edges' error also passes into the formation energies of charged states, and of those with a shallow or localised carrier.", "Another form of this crystal is 4 meV per atom lower, so this one may be unstable to a distortion that this supercell can't hold."]}, "run_times": {"this_property": ["Our DFT code, r²SCAN single point, 2 runs (18 atoms): 12 s (24 k-points) and 31 s (96 k-points) on 4 vCPUs (AMD EPYC).", "Our DFT code, r²SCAN single point with band energies, 2 runs (18 atoms, 24 k-points): 13 s (bands at 31 k-points) and 16 s (bands at 54 k-points) on 16 vCPUs (AMD EPYC).", "Our DFT code, r²SCAN single point with band energies, 2 runs (18 atoms): 20 s (24 k-points, bands at 10 k-points) and 27 s (63 k-points, bands at 4 k-points) on 4 vCPUs (AMD EPYC).", "Our DFT code, HSE06 single point with band energies (18 atoms, 24 k-points, bands at 4 k-points): 3.0 min on 16 vCPUs (AMD EPYC).", "Our DFT code, r²SCAN DFPT Γ-point phonons, permittivity and Born charges with their ground state (18 atoms, 32 k-points, further k-points of its own for the field's response): 75 s on 16 vCPUs (AMD EPYC).", "pydefect, finite-size charge corrections, 18 runs: 2 to 4 s each on 4 vCPUs, summing to 41 s.", "Its runs, timed or not, include those on the perfect crystal, and any on an element, but not those behind its hull of competing phases."]}}